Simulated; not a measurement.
{"formula": "Ca2YAu3", "space_group": "Cmmm", "property": "surface energy and work function", "of": {"face": "(1 1 0)", "termination": "half a plane of Au, with Ca at 0.81 Å, Au at 1.65 Å and Y at 2.41 Å beneath it as cut"}, "method": {"name": "r²SCAN on a slab", "program": "dft", "known_error": "In our r²SCAN tests, work functions were 0.2 eV too low on average and up to 0.7 (37 faces of 16 crystals), and five elements' mean surface energies within 21% of measurement; compounds' are untested."}, "notes": ["The surface stress is rough: in our test on one face of a metal, it went from 0.8 to 1.9 N/m with the mesh and the thickness.", "The cut leaves half of one plane on each side, and a face that ends in a whole plane can have very different values.", "The slab is bare and stoichiometric. A learned potential (PET-OMat) chose its cut and starting positions, from which r²SCAN relaxed it. A reconstruction may have been missed, and no other thickness was tried.", "The values leave out spin–orbit coupling."], "structure": {"cell": {"a": 5.075, "b": 15.42, "c": 3.57}, "sites": [["Ca", "4i", 0, 0.3311, 0], ["Y", "2a", 0, 0, 0], ["Au", "2c", 0.5, 0, 0.5], ["Au", "4j", 0, 0.1569, 0.5]], "relaxed_in": "r²SCAN", "starting_structure": "a calculated one from the Alexandria database", "slab": {"atoms": 36, "thickness_A": 14.5, "surface_cell": {"a": 3.57, "b": 16.23, "gamma": 90.0}}}, "values": {"surface_energy_J_per_m2": 0.96, "work_function_eV": 3.16, "tensile_surface_stress_averaged_over_directions_N_per_m": 0.3, "outer_atoms_move_out_from_slab_middle_A": {"Au": -0.29}}, "ground_state": {"method": "r²SCAN", "program": "dft", "energy_above_hull_meV_per_atom": 29, "magnetic_order": "none"}, "notes_on_the_results": {"notes": ["The cut breaks 20.7 Ca–Au (3.11 to 3.16 Å), 6.9 Au–Au (3.51 Å), 6.9 Ca–Y (3.64 Å), 6.9 Y–Au (3.10 Å) and 3.5 Ca–Ca (3.56 Å) bonds per nm², for the two new faces together.", "Another cut of this face gives 0.97 J/m², as the mean of its two sides."]}, "run_times": {"this_property": ["The learned potential PET-OMat, first guess at the structure, which DFT may not use (6 atoms): 6 s on 4 vCPUs (AMD EPYC).", "The learned potential PET-OMat, screening and relaxations of candidate slabs, 3 runs (at most 112 atoms): from 50 s (1 face) to 2.8 min (13 faces) on 16 vCPUs (AMD EPYC), summing to 4.5 min.", "r²SCAN relaxation in a fixed cell, 5 runs (cell with vacuum): from 19 s (12 atoms, 88 k-points, 4 steps) to 3.8 min (48 atoms, 22 k-points, 5 steps) on 16 vCPUs (Intel Xeon), summing to 9.2 min.", "r²SCAN single point, 10 runs: from 22 s (6 atoms, 1,568 k-points) to 2.0 min (48 atoms, 48 k-points, cell with vacuum) on 16 vCPUs (Intel Xeon), summing to 9.2 min.", "Together these used 6.1 vCPU-hours.", "These runs were for 5 cuts of its faces together."]}}